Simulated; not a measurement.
{"formula": "Fe2N", "space_group": "P-31m", "property": "band gap", "method": {"name": "HSE06, without phonons or spin–orbit coupling", "program": "dft", "known_error": "In our tests HSE06 left no gap in two magnets that are measured to have one of about 1 eV or more."}, "notes": ["The calculation keeps the crystal's symmetry, so it could miss a gap that needs orbitals or charges to order, or atoms to pair.", "The remaining notes are on the crystal's structure and ground state.", "r²SCAN can give a metal moments that are too large, or that the real one lacks, and can choose the wrong order."], "caution": "Some of these results are doubtful; see the notes after them.", "structure": {"cell": {"a": 4.902, "c": 4.362}, "sites": [["Fe", "6k", 0.3426, 0, 0.2384], ["N", "1a", 0, 0, 0], ["N", "2d", "1/3", "2/3", 0.5]], "relaxed_in": "r²SCAN", "starting_structure": "a calculated one from the Materials Project"}, "values": {"band_gap_eV": 0.0}, "ground_state": {"method": "r²SCAN", "program": "dft", "energy_above_hull_meV_per_atom": 108, "band_gap_eV": 0.0, "magnetic_order": "ferrimagnetic", "kind_of_order_is_decided_in_this_method": false}, "notes_on_the_results": {"notes": ["Neither spin has a gap at the Fermi level in HSE06.", "HSE06's state is the lower of two that were found with the d or f orbitals filled differently, by 3 meV per atom.", "The remaining notes are on the crystal's structure and ground state.", "The magnetic order is undecided, since the lowest states are too close to rank with confidence.", "In its magnetic order, a distortion strains the crystal by up to 2.9% and shifts atoms by up to 0.07 Å, which is averaged out in the structure that is given."]}, "run_times": {"this_property": ["HSE06 single point with band energies, 2 runs (9 atoms, 162 k-points, bands at 11 k-points, spin-polarised): 6.2 to 11 min each on 16 vCPUs (AMD EPYC).", "PBEsol+U single point, 3 runs (9 atoms, 36 k-points, spin-polarised): 9 to 13 s each on 4 vCPUs (AMD EPYC), summing to 34 s.", "PBEsol+U search for the lowest filling of the orbitals (9 atoms, 36 k-points, spin-polarised, light settings): 89 s on 4 vCPUs (AMD EPYC).", "PBEsol+U single point (9 atoms, 36 k-points, spin-polarised): 7 s on 4 vCPUs (AMD EPYC).", "Together these used 4.6 vCPU-hours."]}}